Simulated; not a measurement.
{"molecule": "Rh(C5Me5)(cod)", "what": "How (1,5-cyclooctadiene)(pentamethylcyclopentadienyl)rhodium ionises, takes up an electron and breaks into ions, in the gas", "formula": "C18H27Rh", "ligands": {"C5Me5": "pentamethylcyclopentadienyl", "cod": "1,5-cyclooctadiene"}, "about": "Each species is calculated as one molecule in vacuum, in its lowest form found. Molecules are chosen to fill series, and some have never been made.", "series": ["The ions of Rh(cod)X, in the gas", "The ions of Rh(C5Me5)L (L neutral), in the gas", "Ions by the loss of X from Rh(cod)X, in the gas", "Ions by the loss of C5Me5 from Rh(C5Me5)L (L neutral), in the gas", "Ions by the loss of cod from Rh(cod)X, in the gas", "Ions by the loss of L from Rh(C5Me5)L (L neutral), in the gas"], "method": {"program": "PySCF 2.15.1, with density fitting. Our own code converges most of its orbitals, by direct minimisation, moves the atoms, and does some of its sums in a faster order.", "structures": "Relaxed in ωB97X-D3(BJ) and def2-TZVP (def2-SVP on C and H past 12 atoms), with core potentials beyond Kr, and with diffuse s and p functions for an anion. Differences of its forces gave the harmonic vibrations. Hirshfeld's charges and spins rest on spherical, spin-restricted Hartree–Fock atoms in their ground configurations, with fractional fillings.", "search": "A neutral's shapes, conformers and spins were searched with the learned potential OrbMol-v2, and then with DFT. Each ion was relaxed in its likely spins, first in def2-SVP, from the neutral's structure, from forms that the potential proposed and, with up to 8 atoms, from stretched and bent ones. It's the lowest form that any start reached, even if its bonds changed. Other isomers weren't searched for, and may lie lower.", "energies": "Differences of single points on those structures, with all electrons and scalar relativity (X2C), in x2c-TZVPPall with diffuse s, p and d functions (on H, x2c-TZVPall with a diffuse s). Each electronic state is the lowest found in ωB97X-D3(BJ), and the other methods start from it. Open shells are unrestricted, and so is a singlet where that was found to lower it. The main method is ωB97M-V, whose VV10 term is added after convergence, and B2GP-PLYP is a double hybrid. Each species has the spin that is lowest in ωB97M-V, unless all three other functionals put another lower. PBE0, and r²SCAN more so, tend to spread a hole or an extra electron too widely, which makes such ions too stable. An anion counts only if it holds its electron, in ωB97M-V and at its own structure, since the energy of one that doesn't depends on the basis.", "shared_terms": "Every method's value includes the same spin–orbit shift, from two-component X2C with Boettger's screening, in a split-valence basis, with 30% exact and 70% non-collinear Slater exchange, whose spin part is scaled where a transition metal's spin would otherwise change. In tests that scaling itself lowered a state by up to 0.14 eV (2% of an ionisation energy), and which states had it isn't recorded. The shift can also miss much of a degenerate level's lowering, which matters most in small radicals of heavy metals. Adiabatic values and thresholds are for 0 K, with the same unscaled zero-point energies. Vertical ones have none. An affinity is positive where the anion lies below the neutral.", "neutrals_whose_search_was_refined_in_PBE0-D3(BJ)_in_dft": ["Rh(C5Me5)(cod)", "Rh(cod)", "C5Me5", "Rh(C5Me5)", "cod"]}, "checks_against_measurements": ["On 24 measured vertical ionisation energies of transition metals' compounds (d⁰ and d¹⁰ halides and oxides, metallocenes and two carbonyls), ωB97M-V is off by a mean of 0.22 eV (2.3%), which passes the limit of 5% that was set beforehand, as do its trends. It had no case like this one, so this counts as unchecked.", "On 23 measured adiabatic ionisation energies of transition metals' compounds (small oxides, carbonyls, Cp compounds and three monofluorides), ωB97M-V is off by a mean of 0.22 eV (2.9%), which passes the limit of 5% that was set beforehand, as do its trends. It had no case like this one, so this counts as unchecked.", "On 16 measured thresholds of dissociative ionisation (of halomethanes, three hydrides and three carbonyls), ωB97M-V is off by a mean of 0.25 eV (2.1%), which passes the limit of 3% that was set beforehand, as do its trends. It had no case like this one, so this counts as unchecked.", "Vertical affinities and the other thresholds have no check of their own."], "check_of_the_search": "120 of these molecules, of up to 25 atoms, were drawn at random and calculated again from other starts, with twice the search. Of 63 main-group ones, 59 kept their ionisation energies and adiabatic affinity within 0.05 eV (about 0.5% of an ionisation energy), and in 1 a value changed by over 0.2 eV or only one search found the ion. Of 57 with a transition metal, 54 kept their ionisation energies and adiabatic affinity within 0.05 eV (about 0.5% of an ionisation energy), and in none a value changed by over 0.2 eV or only one search found the ion.", "check_in_a_second_code": "Psi4 1.11 repeated ωB97M-V's single points for 56 small molecules drawn at random, from its own first guess and with no search for the electronic state. Of 99 adiabatic ionisation energies and affinities, 88 agree within 0.02 eV (about 0.2% of an ionisation energy, or 1% of an affinity), and 9 differ by over 0.1 eV. In 8 of those Psi4's total energies are the higher, as they would be if it stopped in a higher state. The median difference is 0.3 meV. ", "doubts": ["Some of these results are doubtful; see the notes after them."], "ionisation": {"vertical_ionisation_energy": {"eV": {"ωB97M-V": 6.46, "PBE0-D3(BJ)": 6.31, "r²SCAN-D4": 6.24, "B2GP-PLYP-D3(BJ)": 6.42}, "agreement": "They agree on its sign, and span 0.22 eV (3% of ωB97M-V's).", "of_which_eV": {"spin–orbit": 0.0}}, "adiabatic_ionisation_energy": {"eV": {"ωB97M-V": 5.99, "PBE0-D3(BJ)": 5.94, "r²SCAN-D4": 5.91, "B2GP-PLYP-D3(BJ)": 6.13}, "agreement": "They agree on its sign, and span 0.22 eV (4% of ωB97M-V's).", "of_which_eV": {"zero-point": 0.01, "spin–orbit": 0.0}}, "the_ion's_relaxation_from_the_neutral's_structure_in_ωB97M-V_eV": -0.48, "the_orbital_that_is_emptied_in_ωB97M-V": {"percent_on": {"C 2p": 72, "Rh 4d": 16, "H 1s": 8}, "rms_radius_Å": 2.4, "without_that_electron_it_is_a": "doublet"}}, "attachment": {"notes": ["At the neutral's structure, Rh(C5Me5)(cod)⁻ isn't bound in these calculations, so no vertical affinity is given.", "The lowest form found of Rh(C5Me5)(cod)⁻ doesn't hold its electron in ωB97M-V."]}, "breaking": {"a_threshold_is": "The least energy that an electron has to bring, for two parts at rest in their lowest forms. An ion can appear later than that, since no barrier or rate of breaking is calculated, and attachment happens only at the molecule's resonances, which aren't calculated either. A negative threshold means that the step gives out energy. To break a bond into neutrals or an ion pair, an electron usually has to excite the molecule first, which can take several eV more than the energy given. Only the breaks that are listed were calculated, and another, such as one within a ligand or the loss of H2 or HX, may need less.", "breaks": [{"parts": [{"species": "Rh(cod)", "name": "(1,5-cyclooctadiene)rhodium", "spins": {"Rh(cod)": "doublet", "Rh(cod)⁺": "singlet", "Rh(cod)⁻": "singlet"}, "in_ωB97M-V_eV": {"adiabatic ionisation energy": 5.95, "adiabatic electron affinity": 0.02}}, {"species": "C5Me5", "name": "pentamethylcyclopentadienyl radical", "spins": {"C5Me5": "doublet", "C5Me5⁺": "triplet", "C5Me5⁻": "singlet"}, "in_ωB97M-V_eV": {"adiabatic ionisation energy": 6.84, "adiabatic electron affinity": 1.26}}], "thresholds": [{"bond dissociation energy at 0 K": "Rh(C5Me5)(cod) → Rh(cod) + C5Me5", "eV": {"ωB97M-V": 3.95, "PBE0-D3(BJ)": 3.83, "r²SCAN-D4": 3.81, "B2GP-PLYP-D3(BJ)": 4.46}, "agreement": "They agree on its sign, and span 0.65 eV (16% of ωB97M-V's).", "of_which_eV": {"zero-point": -0.21, "spin–orbit": 0.0}}, {"dissociative ionisation": "e⁻ + Rh(C5Me5)(cod) → Rh(cod)⁺ + C5Me5 + 2 e⁻", "eV": {"ωB97M-V": 9.91, "PBE0-D3(BJ)": 9.75, "r²SCAN-D4": 9.72, "B2GP-PLYP-D3(BJ)": 10.4}, "agreement": "They agree on its sign, and span 0.68 eV (7% of ωB97M-V's).", "of_which_eV": {"zero-point": -0.14, "spin–orbit": 0.0}, "dissociation_energy_of_Rh(C5Me5)(cod)⁺_into_these_in_ωB97M-V_eV": 3.91}, {"dissociative ionisation": "e⁻ + Rh(C5Me5)(cod) → Rh(cod) + C5Me5⁺ + 2 e⁻", "eV": {"ωB97M-V": 10.79, "PBE0-D3(BJ)": 10.53, "r²SCAN-D4": 10.42, "B2GP-PLYP-D3(BJ)": 11.17}, "agreement": "They agree on its sign, and span 0.75 eV (7% of ωB97M-V's).", "of_which_eV": {"zero-point": -0.19, "spin–orbit": 0.0}, "dissociation_energy_of_Rh(C5Me5)(cod)⁺_into_these_in_ωB97M-V_eV": 4.8}, {"dissociative attachment": "e⁻ + Rh(C5Me5)(cod) → Rh(cod)⁻ + C5Me5", "eV": {"ωB97M-V": 3.93, "PBE0-D3(BJ)": 3.85, "r²SCAN-D4": 3.71, "B2GP-PLYP-D3(BJ)": 4.16}, "agreement": "They agree on its sign, and span 0.45 eV (11% of ωB97M-V's).", "of_which_eV": {"zero-point": -0.31, "spin–orbit": 0.0}}, {"dissociative attachment": "e⁻ + Rh(C5Me5)(cod) → Rh(cod) + C5Me5⁻", "eV": {"ωB97M-V": 2.69, "PBE0-D3(BJ)": 2.63, "r²SCAN-D4": 2.66, "B2GP-PLYP-D3(BJ)": 3.14}, "agreement": "They agree on its sign, and span 0.51 eV (19% of ωB97M-V's).", "of_which_eV": {"zero-point": -0.25, "spin–orbit": 0.0}}, {"ion pair": "e⁻ + Rh(C5Me5)(cod) → Rh(cod)⁺ + C5Me5⁻ + e⁻", "eV": {"ωB97M-V": 8.64, "PBE0-D3(BJ)": 8.55, "r²SCAN-D4": 8.57, "B2GP-PLYP-D3(BJ)": 9.09}, "agreement": "They agree on its sign, and span 0.54 eV (6% of ωB97M-V's).", "of_which_eV": {"zero-point": -0.19, "spin–orbit": 0.0}}]}, {"parts": [{"species": "Rh(C5Me5)", "name": "(pentamethylcyclopentadienyl)rhodium", "spins": {"Rh(C5Me5)": "triplet", "Rh(C5Me5)⁺": "doublet", "Rh(C5Me5)⁻": "quartet"}, "in_ωB97M-V_eV": {"adiabatic ionisation energy": 5.59, "adiabatic electron affinity": 0.49}}, {"species": "cod", "name": "1,5-cyclooctadiene", "spins": {"cod": "singlet", "cod⁺": "doublet"}, "in_ωB97M-V_eV": {"adiabatic ionisation energy": 8.54}, "notes": ["No form of cod⁻ was found that holds its electron and lies less than 1 eV above cod, in ωB97X-D3(BJ) and without zero-point energy."]}], "thresholds": [{"bond dissociation energy at 0 K": "Rh(C5Me5)(cod) → Rh(C5Me5) + cod", "eV": {"ωB97M-V": 3.64, "PBE0-D3(BJ)": 3.83, "r²SCAN-D4": 4.06, "B2GP-PLYP-D3(BJ)": 4.47}, "agreement": "They agree on its sign, and span 0.83 eV (23% of ωB97M-V's).", "of_which_eV": {"zero-point": -0.12, "spin–orbit": -0.01}}, {"dissociative ionisation": "e⁻ + Rh(C5Me5)(cod) → Rh(C5Me5)⁺ + cod + 2 e⁻", "eV": {"ωB97M-V": 9.23, "PBE0-D3(BJ)": 9.34, "r²SCAN-D4": 9.49, "B2GP-PLYP-D3(BJ)": 9.89}, "agreement": "They agree on its sign, and span 0.66 eV (7% of ωB97M-V's).", "of_which_eV": {"zero-point": -0.11, "spin–orbit": -0.01}, "dissociation_energy_of_Rh(C5Me5)(cod)⁺_into_these_in_ωB97M-V_eV": 3.24}, {"dissociative ionisation": "e⁻ + Rh(C5Me5)(cod) → Rh(C5Me5) + cod⁺ + 2 e⁻", "eV": {"ωB97M-V": 12.18, "PBE0-D3(BJ)": 12.17, "r²SCAN-D4": 12.3, "B2GP-PLYP-D3(BJ)": 12.99}, "agreement": "They agree on its sign, and span 0.82 eV (7% of ωB97M-V's).", "of_which_eV": {"zero-point": -0.18, "spin–orbit": -0.01}, "dissociation_energy_of_Rh(C5Me5)(cod)⁺_into_these_in_ωB97M-V_eV": 6.19}, {"dissociative attachment": "e⁻ + Rh(C5Me5)(cod) → Rh(C5Me5)⁻ + cod", "eV": {"ωB97M-V": 3.16, "PBE0-D3(BJ)": 3.23, "r²SCAN-D4": 3.3, "B2GP-PLYP-D3(BJ)": 3.88}, "agreement": "They agree on its sign, and span 0.72 eV (23% of ωB97M-V's).", "of_which_eV": {"zero-point": -0.16, "spin–orbit": -0.01}}, {"ion pair": "e⁻ + Rh(C5Me5)(cod) → Rh(C5Me5)⁻ + cod⁺ + e⁻", "eV": {"ωB97M-V": 11.69, "PBE0-D3(BJ)": 11.57, "r²SCAN-D4": 11.55, "B2GP-PLYP-D3(BJ)": 12.4}, "agreement": "They agree on its sign, and span 0.85 eV (7% of ωB97M-V's).", "of_which_eV": {"zero-point": -0.22, "spin–orbit": -0.01}}]}], "notes": ["In ωB97M-V the lowest dissociative ionisation here is e⁻ + Rh(C5Me5)(cod) → Rh(C5Me5)⁺ + cod + 2 e⁻, at 9.23 eV. It's the lowest in the other methods too.", "In ωB97M-V the lowest dissociative attachment here is e⁻ + Rh(C5Me5)(cod) → Rh(cod) + C5Me5⁻, at 2.69 eV. It's the lowest in the other methods too."]}, "structures": [{"species": "Rh(C5Me5)(cod)", "spin": "singlet", "in_ωB97X-D3(BJ)": {"parts": [{"part": "Rh", "count": 1, "Hirshfeld_charge_e": 0.35}, {"part": "C5Me5", "count": 1, "distances_Å": {"Rh–C": [2.192, 2.208, 2.239, 2.265, 2.27]}, "Hirshfeld_charge_e": -0.08}, {"part": "cod", "count": 1, "distances_Å": {"Rh–C": [2.09, 2.093, 2.101, 2.104]}, "Hirshfeld_charge_e": -0.27}], "angles_degrees": {"C5Me5–Rh–cod": [179]}, "zero_point_energy_eV": 11.135, "atoms_Å": "Rh 0.000 0.000 0.000; C 2.005 -0.619 2.648; C 1.725 -0.866 1.195; C 0.987 -1.937 0.638; C 0.334 -3.066 1.379; C 0.997 -1.778 -0.805; C 0.380 -2.741 -1.777; C 1.817 -0.649 -1.136; C 2.206 -0.199 -2.514; C 2.205 -0.043 0.102; C 3.100 1.151 0.263; H 2.995 -1.012 2.936; H 1.998 0.456 2.880; H 1.252 -1.102 3.289; H 0.995 -3.949 1.420; H -0.601 -3.379 0.892; H 0.091 -2.780 2.413; H -0.599 -3.097 -1.424; H 0.230 -2.274 -2.761; H 1.023 -3.626 -1.922; H 1.423 -0.440 -3.248; H 2.363 0.889 -2.548; H 3.140 -0.683 -2.850; H 2.811 1.754 1.137; H 4.149 0.841 0.407; H 3.062 1.803 -0.621; C -2.219 1.476 -1.503; C -1.145 2.523 -1.173; C -0.247 2.078 -0.032; C -0.711 1.567 1.211; C -2.194 1.453 1.561; C -2.747 0.061 1.223; C -2.008 -0.579 0.061; C -1.737 0.063 -1.179; H -2.482 1.537 -2.571; H -3.153 1.682 -0.957; H -1.599 3.510 -0.959; H -0.502 2.665 -2.056; H 0.735 2.567 -0.023; H -0.038 1.687 2.069; H -2.759 2.240 1.037; H -2.333 1.657 2.635; H -2.612 -0.599 2.096; H -3.837 0.097 1.030; H -2.071 -1.674 0.040; H -1.602 -0.592 -2.048"}}, {"species": "Rh(C5Me5)(cod)⁺", "spin": "doublet", "⟨S²⟩_in_ωB97M-V": 0.76, "starts_relaxed": {"by the learned potential": 30, "by DFT": 2}, "in_ωB97X-D3(BJ)": {"parts": [{"part": "Rh", "count": 1, "Hirshfeld_charge_e": 0.39, "Hirshfeld_spin": 0.42}, {"part": "C5Me5", "count": 1, "distances_Å": {"Rh–C": [2.165, 2.169, 2.214, 2.22, 2.224]}, "Hirshfeld_charge_e": 0.36, "Hirshfeld_spin": 0.37}, {"part": "cod", "count": 1, "distances_Å": {"Rh–C": [2.198, 2.215, 2.22, 2.231]}, "Hirshfeld_charge_e": 0.25, "Hirshfeld_spin": 0.21}], "angles_degrees": {"C5Me5–Rh–cod": [167]}, "zero_point_energy_eV": 11.146, "atoms_Å": "Rh 0.000 0.000 0.000; C 1.727 -0.583 2.809; C 1.554 -0.837 1.345; C 0.824 -1.918 0.766; C 0.109 -2.992 1.523; C 0.952 -1.824 -0.671; C 0.391 -2.799 -1.663; C 1.848 -0.738 -0.969; C 2.331 -0.337 -2.326; C 2.151 -0.076 0.271; C 3.068 1.098 0.444; H 2.554 -1.199 3.199; H 1.977 0.467 3.014; H 0.822 -0.843 3.376; H 0.830 -3.765 1.838; H -0.655 -3.488 0.910; H -0.371 -2.600 2.431; H -0.587 -3.186 -1.341; H 0.266 -2.340 -2.653; H 1.067 -3.662 -1.778; H 1.607 -0.602 -3.109; H 2.526 0.742 -2.385; H 3.276 -0.858 -2.558; H 2.774 1.716 1.304; H 4.099 0.753 0.620; H 3.078 1.737 -0.450; C -2.425 1.474 -1.204; C -1.298 2.500 -0.975; C -0.360 2.162 0.164; C -0.718 1.598 1.381; C -2.143 1.309 1.827; C -2.602 -0.126 1.520; C -2.102 -0.669 0.200; C -1.987 0.033 -0.991; H -2.786 1.576 -2.237; H -3.290 1.691 -0.563; H -1.729 3.505 -0.810; H -0.691 2.582 -1.890; H 0.635 2.617 0.099; H 0.036 1.628 2.175; H -2.821 2.044 1.374; H -2.207 1.475 2.913; H -2.238 -0.800 2.311; H -3.704 -0.193 1.551; H -2.062 -1.761 0.135; H -1.824 -0.563 -1.896"}}], "notes_on_the_results": {"doubts": ["The double hybrid lies 0.71 eV outside the other functionals' range for e⁻ + Rh(C5Me5)(cod) → Rh(C5Me5)⁻ + cod⁺ + e⁻ (and over 0.6 eV for 1 more threshold). Either side may be wrong, as where one determinant describes a species badly.", "The methods disagree on the spin of Rh(cod)⁻: the triplet is lower in PBE0-D3(BJ) and r²SCAN-D4, by up to 0.18 eV. The relaxed Rh(cod)⁻ is taken as the singlet in every method."]}, "run_times": ["ωB97X-D3(BJ) relaxations of a neutral species, with its vibrations, and its single points in four functionals and with spin–orbit coupling, and its ions at that structure, its Hartree–Fock orbitals and its dipole in small fields, in PySCF (46 atoms): 6,083 s on 32 vCPUs (AMD EPYC).", "search over the ions' shapes, conformers and spins, with the learned potential OrbMol-v2, 5 runs (20 to 46 atoms): 59 to 510 s each on 4 vCPUs (AMD EPYC, Intel Xeon).", "ωB97X-D3(BJ) relaxations of a cation, with its vibrations, and its single points in four functionals and with spin–orbit coupling, in PySCF (46 atoms): 11,782 s on 32 vCPUs (AMD EPYC).", "ωB97X-D3(BJ) relaxations of an anion, in PySCF (46 atoms): 10,783 s on 32 vCPUs (AMD EPYC).", "ωB97X-D3(BJ) relaxations of a neutral species, with its vibrations, and its single points in four functionals and with spin–orbit coupling, and its ions at that structure, its Hartree–Fock orbitals and its dipole in small fields, in PySCF, 3 runs (20 to 25 atoms): 596 to 2,645 s each on 8 vCPUs (AMD EPYC).", "ωB97X-D3(BJ) relaxations of a cation, with its vibrations, and its single points in four functionals and with spin–orbit coupling, in PySCF, 3 runs (20 to 25 atoms): 1,053 to 1,708 s each on 8 vCPUs (AMD EPYC, Intel Xeon).", "ωB97X-D3(BJ) relaxations of an anion, with its vibrations, and its single points in four functionals and with spin–orbit coupling, in PySCF, 2 runs (21 to 25 atoms): 1,566 to 1,604 s each on 8 vCPUs (AMD EPYC).", "ωB97X-D3(BJ) relaxations of a neutral species, with its vibrations, and its single points in four functionals and with spin–orbit coupling, and its ions at that structure, its Hartree–Fock orbitals and its dipole in small fields, in PySCF (26 atoms): 2,906 s on 16 vCPUs (AMD EPYC).", "ωB97X-D3(BJ) relaxations of a cation, with its vibrations, and its single points in four functionals and with spin–orbit coupling, in PySCF (26 atoms): 1,688 s on 16 vCPUs (AMD EPYC).", "ωB97X-D3(BJ) relaxations of an anion, with its vibrations, and its single points in four functionals and with spin–orbit coupling, in PySCF (26 atoms): 2,669 s on 16 vCPUs (AMD EPYC).", "ωB97X-D3(BJ) relaxations of an anion, in PySCF (20 atoms): 167 s on 8 vCPUs (AMD EPYC)."]}